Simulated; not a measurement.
{"formula": "SrSiO3", "space_group": "P-1", "property": "lattice thermal conductivity", "of": {"temperature_K": 600}, "method": {"name": "the phonons' Boltzmann equation with three-phonon, four-phonon and isotope scattering, and wave-like tunnelling between branches, on forces from r²SCAN", "program": "The DFT code, phono3py 4.13 and FourPhonon 1.3, with our own scripts for the force constants", "known_error": "In our test of r²SCAN near 300 K on 7 crystals with such strongly damped phonons, it was typically a factor of 1.4 from the measured value, and mostly too low."}, "notes": ["The crystal is taken as perfectly ordered, and any mixing of its elements on one kind of site, as in a solid solution, would usually lower the conductivity, and greatly if their masses differ widely.", "The conductivity is a mean over directions, for the perfect lattice as it is at 0 K, whether or not that survives to this temperature.", "The force constants were fitted to the forces in 142 randomly displaced supercells, with Born charges found by perturbation theory with r²SCAN.", "The strongest bonds set the cubic forces' share, which says little of a loosely held atom.", "The carriers' medians are weighted by the heat that each mode carries, and that of the free path needn't be the product of the other two. These medians follow whichever modes still carry the heat, so more scattering can raise them.", "Branches are counted from the lowest at each wavevector.", "The phonons' mesh has 245 wavevectors, and a listed mode's share of the heat is that of all its equivalent wavevectors together. The modes nearest Γ also stand for the longer waves that the mesh misses, so their shares, and those of the lowest frequencies, depend on the mesh.", "Tunnelling between branches is in the conductivity, and is left out of the shares of the heat and of the medians.", "The grains' walls are taken to scatter every phonon. The values by axis within one grain have the bulk crystal's tunnelling.", "An element's sites are numbered in the order in which the structure lists them.", "Wavevectors q are in the reciprocal axes of the conventional cell.", "The remaining notes are on the crystal's structure and ground state.", "A real form can lie above another if it is made at high pressure or temperature. DFT can also misrank two forms, as r²SCAN puts rutile above anatase, and hcp Co above bcc.", "The gap in r²SCAN is typically 20 to 30% too narrow, by our tests."], "caution": "Some of these results are doubtful; see the notes after them.", "structure": {"cell": {"a": 6.944, "b": 6.957, "c": 9.705, "alpha": 69.54, "beta": 83.24, "gamma": 75.49}, "sites": [["Sr", "2i", 0.0789, 0.4124, 0.3373], ["Sr", "2i", 0.2402, 0.251, 0.9976], ["Sr", "2i", 0.4127, 0.7704, 0.349], ["Si", "2i", 0.0445, 0.0179, 0.7044], ["Si", "2i", 0.2691, 0.7698, 0.9786], ["Si", "2i", 0.3849, 0.6636, 0.7071], ["O", "2i", 0.0318, 0.7413, 0.3943], ["O", "2i", 0.1335, 0.6034, 0.0554], ["O", "2i", 0.1363, 0.1009, 0.2611], ["O", "2i", 0.1373, 0.9937, 0.862], ["O", "2i", 0.2342, 0.8939, 0.622], ["O", "2i", 0.2731, 0.4756, 0.7377], ["O", "2i", 0.3822, 0.8371, 0.0824], ["O", "2i", 0.4254, 0.3718, 0.4004], ["O", "2i", 0.4403, 0.6866, 0.8612]], "relaxed_in": "r²SCAN", "starting_structure": "a calculated one from the Materials Project"}, "values": {"conductivity_W_per_m_K": 1.5, "conductivity_by_axis_W_per_m_K": {"a": 1.4, "b": 1.4, "c": 1.4}, "principal_conductivities_W_per_m_K": [1.1, 1.4, 1.9], "isotopically_pure_conductivity_W_per_m_K": 1.5, "conductivity_in_100_nm_grains_W_per_m_K": 1.3, "conductivity_by_axis_within_one_100_nm_grain_W_per_m_K": {"a": 1.2, "b": 1.3, "c": 1.2}, "frequency_below_which_heat_is_carried_in_100_nm_grains_cm-1": {"50%": 50, "90%": 261}, "percent_of_heat_by_the_lowest_three_branches_in_100_nm_grains": 63, "lattice_thermal_diffusivity_mm2_per_s": 0.57, "isochoric_heat_capacity_MJ_per_m3_K": 2.59, "heat_carriers": {"median_free_path_nm": 14, "median_speed_km_per_s": 2.7, "median_lifetime_ps": 4.7, "percent_of_heat_capacity_that_carries_half_the_heat": 0.36}, "frequency_below_which_heat_is_carried_cm-1": {"50%": 46, "90%": 181}, "percent_of_heat_by_frequency_cm-1": {"0 to 100": 81, "100 to 200": 10, "200 to 300": 2, "300 to 400": 1, "400 to 500": 1, "500 to 600": 1, "over 600": 4}, "percent_of_heat_by_branch": {"1": 25, "2": 26, "3": 18, "4": 4, "5": 2, "6": 2, "7 to 90": 22}, "modes_that_carry_the_most_heat": [{"branch": 2, "at": "q = (0, 1/7, 0)", "equivalent_wavevectors": 2, "frequency_cm-1": 25, "speed_km_per_s": 4.0, "lifetime_ps": 16, "percent_of_heat": 3.8}, {"branch": 3, "at": "q = (0, 1/7, 0)", "equivalent_wavevectors": 2, "frequency_cm-1": 43, "speed_km_per_s": 5.5, "lifetime_ps": 8.5, "percent_of_heat": 3.6}, {"branch": 3, "at": "q = (1/7, 0, 0)", "equivalent_wavevectors": 2, "frequency_cm-1": 42, "speed_km_per_s": 5.5, "lifetime_ps": 7.0, "percent_of_heat": 3.0}, {"branch": 1, "at": "q = (1/7, 0, 0)", "equivalent_wavevectors": 2, "frequency_cm-1": 18, "speed_km_per_s": 2.7, "lifetime_ps": 29, "percent_of_heat": 2.9}, {"branch": 3, "at": "q = (0, 0, 1/5)", "equivalent_wavevectors": 2, "frequency_cm-1": 46, "speed_km_per_s": 6.0, "lifetime_ps": 5.4, "percent_of_heat": 2.8}, {"branch": 1, "at": "q = (0, 1/7, 0)", "equivalent_wavevectors": 2, "frequency_cm-1": 25, "speed_km_per_s": 3.2, "lifetime_ps": 18, "percent_of_heat": 2.6}, {"branch": 3, "at": "q = (0, 1/7, 1/5)", "equivalent_wavevectors": 2, "frequency_cm-1": 47, "speed_km_per_s": 5.3, "lifetime_ps": 6.1, "percent_of_heat": 2.5}, {"branch": 2, "at": "q = (1/7, 0, 0)", "equivalent_wavevectors": 2, "frequency_cm-1": 22, "speed_km_per_s": 3.0, "lifetime_ps": 19, "percent_of_heat": 2.4}], "heat_capacity_weighted_anharmonic_linewidth_percent_of_frequency": 4.3, "cubic_forces_at_classical_thermal_displacements_percent_of_harmonic": 20, "four_phonon_percent_of_heat_carrying_phonons_scattering": 12, "tunnelling_percent_of_conductivity": 32}, "ground_state": {"method": "r²SCAN", "program": "dft", "energy_above_hull_meV_per_atom": 16, "magnetic_order": "none"}, "notes_on_the_results": {"notes": ["The direction of the lowest principal value lies 34° from a.", "The conductivity would be 10% higher without four-phonon scattering, and unchanged in the relaxation-time approximation.", "Our own correction for the longest sound waves, which phono3py's mesh samples poorly, gives 13% of the conductivity.", "Tunnelling isn't calculated again for the mean values without four-phonon scattering, with one isotope of each element and in grains, but is held at 0.47 W/(m K).", "By the fitted force constants, the lowest optical mode at Γ is 56 cm⁻¹, with 76% of its kinetic energy on Sr (48% on Sr2 and 15% on Sr1) and 19% on O; and the lowest mode of the waves that double the cell, at q = (0, 0, 1/2), is 28 cm⁻¹, with 56% of its kinetic energy on Sr (21% on Sr2 and 18% on Sr3), 28% on O and 16% on Si. Under 40 cm⁻¹ the fit can be off by tens of cm⁻¹, and can hide a weak instability.", "At 600 K its phonons are strongly damped. Heat then also shifts their frequencies, which is left out, and can change the value by a third or more.", "A separate calculation of its harmonic spectrum, by frozen waves, found no imaginary mode at its own wavevectors.", "The remaining notes are on the crystal's structure and ground state.", "The crystal lies 16 meV per atom above another structure of this formula, a measured one (COD 2006166) in space group C2/c."]}, "run_times": {"this_property": ["Drawing of randomly displaced supercells: 4 s on 4 vCPUs (AMD EPYC).", "r²SCAN single point, 144 runs: from 9 s (120 atoms, 2 k-points) to 40 s (120 atoms, 4 k-points) on 16 vCPUs, summing to 43 min.", "r²SCAN single point, 2 runs (90 atoms, 2 k-points): 20 to 22 s each on 4 vCPUs (AMD EPYC).", "r²SCAN DFPT permittivity and Born charges with their ground state (30 atoms, 24 k-points, further k-points of its own for the field's response): 28 s on 16 vCPUs (AMD EPYC).", "phono3py and FourPhonon, phonon Boltzmann transport with three-phonon scattering and randomly sampled four-phonon processes, after a fit of force constants to given forces (30 atoms, 245 three-phonon q-points): 28 min on 32 vCPUs (Intel Xeon).", "Together these used 27 vCPU-hours."]}}